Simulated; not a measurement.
{"formula": "Ca3Al2As4", "space_group": "C2/c", "property": "Seebeck coefficient against doping and temperature", "of": {"carriers": "holes"}, "method": {"name": "Boltzmann equation at a constant relaxation time, on HSE06's bands with spin–orbit coupling, as our own script fitted them to its levels and r²SCAN's", "program": "The DFT code and BoltzTraP2 26.3.1", "known_error": "In our only tests with gaps over 1 eV in r²SCAN, on three oxides and TiCoSb, whose gaps reach 2.2 eV, it fell short of all 14 measured coefficients, typically by a third."}, "notes": ["BoltzTraP2 interpolated the bands from 225 k-points that symmetry leaves distinct, and misses further points near the edges by about 3 meV.", "Each mass is that of one parabolic band with as many holes and the same conductivity or Seebeck coefficient.", "The values without an axis are for grains of all orientations side by side. In so low a symmetry the axes are the conductivity's principal ones, which are found anew at each doping and temperature.", "While one sign of carrier conducts, the coefficient depends on how the relaxation time changes with energy, and not on its length. The second set of values has scattering in proportion to the density of states, which in doped crystals missed measurements by more, nearly always falling short, and sometimes had the wrong sign.", "The highest power factor is sought among the dopings of 10¹⁷ to 10²¹ per cm³ that give the coefficient the carriers' own sign, and leave the Fermi level within 0.5 eV of the gap.", "Doping only moves the Fermi level in the static crystal's bands, which is crude at 10²¹ per cm³. Phonon drag and polarons are left out, and whether the crystal can be so doped or so heated isn't calculated.", "The remaining notes are on the crystal's structure and ground state.", "The gap in r²SCAN is typically 20 to 30% too narrow, by our tests."], "caution": "Some of these results are doubtful; see the notes after them.", "values": {"net_doping_per_cm3": [1e+18, 1e+19, 1e+20, 1e+21], "seebeck_coefficient_microvolt_per_K": {"300 K": [364, 179, 57, null], "600 K": [462, 269, 110, null], "900 K": [525, 330, 156, 54]}, "seebeck_coefficient_with_scattering_by_density_of_states_microvolt_per_K": {"300 K": [304, 126, 20, null], "600 K": [396, 204, 51, null], "900 K": [452, 256, 84, -23]}, "seebeck_coefficient_by_axis_microvolt_per_K": {"best conducting": {"300 K": [362, 177, 53, null], "600 K": [457, 264, 103, null], "900 K": [516, 320, 145, 48]}, "second": {"300 K": [368, 184, 65, null], "600 K": [473, 281, 124, null], "900 K": [540, 344, 170, 46]}, "third": {"300 K": [364, 180, 62, null], "600 K": [468, 275, 121, null], "900 K": [538, 343, 173, 75]}}, "conductivity_over_relaxation_time_1e18_per_ohm_m_s": {"300 K": [0.087, 0.83, 6.4, null], "600 K": [0.074, 0.72, 5.9, null], "900 K": [0.062, 0.61, 5.3, 27]}, "conductivity_over_relaxation_time_by_axis_1e18_per_ohm_m_s": {"best conducting": {"300 K": [0.17, 1.6, 12, null], "600 K": [0.14, 1.4, 11, null], "900 K": [0.12, 1.1, 9.4, 41]}, "second": {"300 K": [0.052, 0.5, 4.3, null], "600 K": [0.047, 0.46, 4.1, null], "900 K": [0.042, 0.42, 3.8, 23]}, "third": {"300 K": [0.039, 0.38, 3.0, null], "600 K": [0.034, 0.33, 2.9, null], "900 K": [0.03, 0.3, 2.7, 19]}}, "undoped_seebeck_coefficient_microvolt_per_K": {"900 K": 359}, "undoped_seebeck_coefficient_with_scattering_by_density_of_states_microvolt_per_K": {"900 K": 838}, "undoped_seebeck_coefficient_by_axis_microvolt_per_K": {"best conducting": {"900 K": 519}, "second": {"900 K": 239}, "third": {"900 K": 54}}, "undoped_conductivity_over_relaxation_time_1e18_per_ohm_m_s": {"900 K": 0.00016}, "undoped_conductivity_over_relaxation_time_by_axis_1e18_per_ohm_m_s": {"best conducting": {"900 K": 0.00026}, "second": {"900 K": 0.00011}, "third": {"900 K": 9.3e-05}}, "undoped_carriers_of_each_sign_per_cm3": {"900 K": 1700000000000000.0}, "fermi_level_below_the_valence_band_top_eV": {"300 K": [-0.04, 0.03, 0.18, null], "600 K": [-0.15, -0.02, 0.16, null], "900 K": [-0.28, -0.1, 0.12, 0.5]}, "conductivity_mass_in_electron_masses": {"300 K": [0.32, 0.34, 0.44, null], "600 K": [0.38, 0.39, 0.48, null], "900 K": [0.45, 0.46, 0.53, 1.0]}, "seebeck_mass_in_electron_masses": {"300 K": [0.36, 0.37, 0.42, null], "600 K": [0.39, 0.4, 0.44, null], "900 K": [0.43, 0.43, 0.46, 0.6]}, "highest_power_factor_over_relaxation_time_1e10_W_per_m_K2_s": {"300 K": 2.8, "600 K": 7.4, "900 K": 13}, "doping_at_that_power_factor_per_cm3": {"300 K": 2e+19, "600 K": 6e+19, "900 K": 1e+20}, "seebeck_coefficient_at_that_power_factor_microvolt_per_K": {"300 K": 137, "600 K": 139, "900 K": 142}, "gap_of_these_bands_eV": 1.69}, "structure": {"cell": {"a": 12.982, "b": 10.108, "c": 6.636, "beta": 90.79}, "sites": [["Ca", "4e", 0, 0.0988, 0.25], ["Ca", "8f", 0.1214, 0.372, 0.9758], ["Al", "8f", 0.2038, 0.1241, 0.5891], ["As", "8f", 0.1115, 0.3294, 0.4763], ["As", "8f", 0.1544, 0.088, 0.9381]], "relaxed_in": "r²SCAN", "starting_structure": "a calculated one from the Materials Project"}, "ground_state": {"method": "r²SCAN", "program": "dft", "energy_above_hull_meV_per_atom": 0, "magnetic_order": "none"}, "notes_on_the_results": {"notes": ["The bands are r²SCAN's, corrected by a fit to HSE06's own levels at 35 k-points. Near the edges the fit misses a point that is left out of it by about 7 meV, on average.", "The bands have a gap of 1.69 eV, against a gap of 1.42 eV in r²SCAN with spin–orbit coupling.", "Within 0.3 eV of their top, the valence bands have maxima at Γ (one valley).", "The undoped values hang on the gap, and the coefficient above all on the assumption that electrons and holes have the same relaxation time. At 900 K they hold only for a perfect crystal, since a real one's defects can outnumber so few carriers. At 900 K the coefficient can be tens of μV/K off, since the sums count no state over 18 kT from the Fermi level. At 300 and 600 K the gap is too wide for the sums to give them.", "A null Seebeck coefficient at one doping is where the Fermi level would lie over 0.5 eV beyond the gap, which wasn't calculated."]}, "run_times": {"this_property": ["r²SCAN+SOC single point with band energies, 8 runs (18 atoms, 24 k-points): from 12 s (bands at 5 k-points) to 81 s (bands at 59 k-points) on 16 vCPUs (AMD EPYC), summing to 5.6 min.", "Gaussian-process model of a hybrid's correction to the bands, 3 runs: 1 to 2 s each on 4 vCPUs, summing to 5 s.", "HSE06+SOC single point with band energies, 3 runs (18 atoms, 8 k-points, light settings): from 81 s to 2.0 min (both of those: bands at 9 k-points) on 32 vCPUs (AMD EPYC), summing to 5.2 min.", "BoltzTraP2, band interpolation and Boltzmann transport (18 atoms, 11 bands, 225 irreducible k-points): 3 s on 4 vCPUs (Intel Xeon).", "BoltzTraP2, band interpolation and search for valleys (18 atoms, 11 bands, 225 irreducible k-points): 2 s on 4 vCPUs (Intel Xeon).", "Together these used 4.3 vCPU-hours."]}}